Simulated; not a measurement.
{"formula": "Fe3(PO4)2·8H2O", "space_group": "C2/m", "property": "band gap", "method": {"name": "HSE06, without phonons or spin–orbit coupling", "program": "dft", "known_error": "In our tests on 44 magnetic insulators of 3d metals, HSE06 missed the measured gap, mostly an edge of absorption, by 0.7 eV on average, and was usually too wide."}, "notes": ["The least direct gap is taken within one spin.", "Excitations within a partly filled d shell can absorb light far below this gap.", "Coordinates of k are in the reciprocal axes of the conventional cell.", "The remaining notes are on the crystal's structure and ground state.", "r²SCAN+U+rVV10 can choose the wrong magnetic order, or give one to a crystal that really has none."], "caution": "The crystal's structure or ground state is in some doubt; see the notes after the results.", "values": {"band_gap_eV": 3.9, "gap_type": "between opposite spins", "valence_top_at": "zone-boundary point k = (1, 0, −0.5)", "conduction_bottom_at": "Γ", "least_direct_gap_eV": 3.91, "least_direct_gap_at": "Γ", "sizes_of_the_largest_moments_within_atomic_spheres_μB": {"Fe": 3.49}}, "measured": ["Measured: ordered moment 4.74 μB (vivianite, single crystal, for Fe, 4.2 K, Fe_II site at 0,0.3898,0, neutron diffraction).", "Measured: ordered moment 3.46 μB (vivianite, single crystal, for Fe, 4.2 K, Fe_I site at 0,0,0, neutron diffraction).", "Measured: ordered moment 4 μB (for Fe)."], "structure": {"cell": {"a": 10.027, "b": 13.078, "c": 4.693, "beta": 104.25}, "sites": [["Fe", "2a", 0, 0, 0], ["Fe", "4g", 0, 0.3862, 0], ["H", "8j", 0.0399, 0.2137, 0.2894], ["H", "8j", 0.1295, 0.0845, 0.6343], ["H", "8j", 0.1317, 0.2971, 0.49], ["H", "8j", 0.1905, 0.1318, 0.9463], ["P", "4i", 0.3135, 0, 0.3753], ["O", "4i", 0.1563, 0, 0.3676], ["O", "4i", 0.3919, 0, 0.6985], ["O", "8j", 0.103, 0.1196, 0.7984], ["O", "8j", 0.1045, 0.2695, 0.29], ["O", "8j", 0.157, 0.4014, 0.7803]], "relaxed_in": "r²SCAN+U+rVV10 (U = 2.5 eV on Fe)", "starting_structure": "a measured one from the Crystallography Open Database"}, "ground_state": {"method": "r²SCAN+U+rVV10", "program": "dft", "energy_above_hull_meV_per_atom": 0, "band_gap_eV": 3.26, "magnetic_order": "ferrimagnetic", "kind_of_order_is_decided_in_this_method": false}, "notes_on_the_results": {"notes": ["The valence top is in the majority spin, and the conduction bottom in the other.", "The remaining notes are on the crystal's structure and ground state.", "The magnetic order is undecided, since the lowest states are too close to rank with confidence.", "In rougher runs, whose k-points may differ, another magnetic order has nearly the lowest one's energy, and a gap in r²SCAN+U+rVV10 that is about 0.4 eV narrower."]}, "run_times": {"this_property": ["HSE06 single point with band energies (37 atoms, 24 k-points, bands at 3 k-points, spin-polarised): 97 s on 16 vCPUs (AMD EPYC)."]}}